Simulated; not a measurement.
{"material": "amorphous SiO₂/largely crystalline HfO₂ with an oxide layer of 75% Sr and 25% In", "family": "dipole layers between amorphous silica and largely crystalline hafnia", "design": {"dopant": "Sr", "codopant": "In", "share": 25}, "added_cations_1e14_per_cm2": {"In": 1.81, "Sr": 5.44}, "method": "Learned potentials made this structure. NEP89 quenched the two films, and PET-MAD relaxed them, and then, with every mass set to 25 u, melted the middle of the stack at 5000 K, held it at 3200 K for 4.5 ps, cooled it to 1400 K in 9 ps and then to 100 K, and relaxed it. r²SCAN at 500 eV (PAW, Γ point, dipole correction) then relaxed it for up to 12 steps, towards 0.12 eV/Å. Atoms tagged 0 stayed where the potentials put them, and those tagged 2 moved as one body. The undoped stacks' and crystalline oxides' values were calculated beforehand in the DFT code, with the same PAW files. A threshold shift is the vacuum step of a blank, which is the same stack with a layer of HfO₂, less this stack's.", "check_against_measurements": "This method missed its check: for six elements, differences between mean shifts were 0.32 V off, where 0.25 was allowed and predicting no change gives 0.44. That supports a large change's direction, and not its size. The other quantities are unchecked. No measured shift was compared for In. Measured with Sr alone, in other stacks: the most negative of five caps of unknown dose (Kirsch et al., Applied Physics Letters, 2008), whose shifts were 0.25 to 0.6 V in size (Sivasubramani et al., VLSI Symposium 2007).", "limits": "There is no silicon channel, gate metal or fixed charge, and the layer was put at the interface by hand. The potentials have no explicit long-range electrostatics. PET-MAD's energies favour large dipoles more than r²SCAN's do, so it probably exaggerates differences between layers. The slab's free faces can set its gap. The melt's height is fixed by an assumed volume for each oxide, which the added thickness mostly repeats.", "note": "This is one small glass. Its step scatters from glass to glass by 0.6 to 1.2 V, depending on the layer, so only the mean of many is a prediction. A state's shares are as the DFT code divides it among the atoms, and another division would give other shares.", "zero_of_the_shifts": "The blank only adds HfO₂ to HfO₂, which should shift nothing, yet its vacuum step lies 0.26 ± 0.05 V from that of the stack with no layer, for an unknown cause. So the zero of these shifts is unsure by about that much, and those from the blank were mostly more negative than the measured ones.", "threshold_shift_of_all_cells_V": {"mean": -1.067, "standard_error": 0.08, "cells": 127, "mean_from_the_stack_with_no_layer": -0.805}, "r2SCAN": {"vacuum_step_hafnia_less_silica_eV": -0.357, "slab_gap_eV": 2.998, "highest_filled_state_shares": {"Si": 0.0, "O": 0.94, "Hf": 0.05, "Sr": 0.0, "In": 0.0}, "lowest_empty_state_shares": {"Si": 0.04, "O": 0.54, "Hf": 0.05, "Sr": 0.04, "In": 0.34}, "threshold_shift_V": -1.248, "largest_force_left_eV_per_angstrom": 0.24, "dopants": {"In": {"effective_coordination_number": 4.48, "oxygen_bond_angstrom": 2.144, "share_of_its_oxygens_on_Si": 0.4, "share_of_its_oxygens_on_Hf": 0.6}, "Sr": {"effective_coordination_number": 5.12, "oxygen_bond_angstrom": 2.523, "share_of_its_oxygens_on_Si": 0.75, "share_of_its_oxygens_on_Hf": 0.46}}, "Si_O_Si_bridges": 37, "oxygens_on_one_Si": 22, "O_O_bonds": 0}, "structure_from_the_learned_potentials": {"cell_angstrom": [10.5, 10.5, 29.0], "elements": "Si Si O O Si O O Si O Si Si Si O O O O Si Si O O O O Si O O O O O Si O Si O O O O O Si O Si O Si O O O O O O O O O Si O Si Si Si Si O Si O O O O O Si Si O O O O O O Si O Hf O Hf O O O O O O O O O Hf O Hf Hf O O O O O O Hf Hf O Hf Hf O O O O O O Hf Hf O Hf Hf Hf O O Hf O Hf O O Hf O Hf O O Hf Hf O Hf O O O O O O Hf O O O O Hf O Hf O O Sr O O Sr In Sr Sr Sr O Sr O In O O O O O", "tags": "01100001000110100010110101011010010101101011100000010111000111101101010122212111112121121221121211112112222111212221222222221211222111221122111111111111111111111", "positions_angstrom": [[4.136, 7.156, 6.274], [4.367, 9.394, 15.436], [7.521, 3.051, 11.228], [8.192, 3.64, 8.592], [0.783, 10.255, 5.926], [3.46, 0.611, 8.958], [5.888, 6.121, 8.492], [4.468, 6.235, 11.643], [10.328, 5.417, 7.871], [1.398, 2.364, 6.419], [1.23, 7.497, 5.845], [7.245, 3.537, 14.999], [0.197, 0.595, 15.768], [1.045, 3.868, 5.995], [2.958, 2.967, 10.568], [9.166, 0.664, 8.791], [3.33, 0.616, 7.35], [4.938, 7.411, 8.889], [7.424, 1.988, 14.465], [4.761, 0.127, 6.811], [4.64, 4.828, 10.903], [5.734, 4.054, 15.066], [5.347, 4.935, 7.47], [4.884, 2.443, 12.423], [4.253, 4.158, 8.379], [5.523, 6.594, 12.743], [7.31, 9.97, 7.027], [1.479, 6.471, 9.751], [1.769, 7.457, 10.986], [4.71, 5.647, 6.155], [8.643, 3.73, 10.189], [0.608, 2.029, 7.8], [0.932, 1.259, 5.29], [0.968, 0.549, 10.006], [3.703, 7.352, 7.833], [2.896, 6.702, 12.017], [5.804, 9.42, 7.095], [5.44, 2.441, 9.954], [10.302, 10.216, 14.457], [8.168, 1.87, 6.645], [10.471, 1.569, 9.198], [9.794, 10.191, 6.522], [3.719, 8.004, 14.817], [6.658, 0.682, 11.845], [2.435, 8.906, 10.412], [0.265, 6.257, 5.402], [1.03, 7.616, 7.474], [5.348, 8.243, 6.027], [2.071, 10.156, 6.944], [5.714, 8.797, 8.599], [7.937, 3.423, 7.019], [9.969, 2.68, 10.247], [8.584, 0.428, 7.269], [2.51, 0.016, 10.171], [4.298, 3.608, 9.886], [3.288, 2.189, 11.996], [6.418, 3.913, 6.842], [10.377, 4.962, 6.308], [2.784, 7.264, 5.417], [4.67, 7.386, 10.452], [2.367, 2.583, 13.208], [9.061, 5.047, 10.928], [0.579, 7.763, 11.998], [0.256, 6.779, 8.639], [6.186, 2.151, 11.392], [8.273, 4.56, 14.195], [2.973, 2.084, 6.721], [9.663, 7.685, 9.334], [0.846, 8.879, 5.075], [7.592, 8.904, 12.531], [8.918, 4.305, 6.064], [9.106, 4.156, 19.209], [3.558, 0.293, 23.861], [10.177, 7.291, 22.398], [6.044, 2.041, 22.098], [9.475, 5.281, 15.908], [6.041, 5.54, 22.105], [4.623, 7.277, 20.192], [4.163, 5.329, 17.881], [2.259, 0.7, 19.591], [7.944, 3.594, 16.495], [2.2, 6.876, 19.57], [0.792, 9.039, 22.105], [1.053, 9.317, 14.137], [0.79, 5.542, 22.111], [7.508, 0.033, 13.688], [10.4, 7.121, 16.556], [2.264, 2.042, 23.49], [1.954, 0.3, 17.229], [8.806, 3.79, 23.866], [8.767, 2.046, 21.902], [5.233, 9.192, 16.828], [9.699, 5.16, 18.09], [3.52, 2.048, 21.906], [8.911, 9.37, 14.904], [10.177, 3.791, 22.395], [0.758, 2.041, 19.772], [3.347, 1.747, 17.443], [8.959, 9.316, 19.798], [3.877, 1.973, 19.346], [6.042, 9.04, 22.102], [10.306, 3.857, 20.286], [7.466, 0.347, 19.882], [3.518, 9.039, 21.909], [3.555, 3.79, 23.864], [8.764, 5.54, 21.91], [2.263, 5.54, 23.494], [8.764, 8.442, 16.714], [4.718, 10.402, 19.809], [6.388, 10.344, 18.164], [2.263, 9.039, 23.493], [7.023, 2.417, 20.007], [8.806, 0.294, 23.856], [8.804, 7.291, 23.868], [7.512, 9.039, 23.49], [5.049, 3.532, 20.276], [10.18, 0.291, 22.389], [6.365, 3.79, 23.916], [3.515, 5.54, 21.908], [7.514, 2.042, 23.486], [3.554, 7.29, 23.863], [4.93, 0.292, 22.392], [6.367, 0.293, 23.916], [1.115, 3.789, 23.922], [3.553, 5.345, 19.642], [7.512, 5.54, 23.493], [10.107, 9.158, 18.104], [9.317, 1.98, 16.763], [1.117, 0.292, 23.916], [1.114, 7.293, 23.925], [6.364, 7.291, 23.918], [7.907, 6.738, 16.028], [0.242, 5.79, 14.278], [7.928, 0.366, 16.942], [4.926, 3.79, 22.39], [8.766, 9.037, 21.908], [7.64, 4.316, 19.825], [5.88, 1.852, 18.478], [0.792, 2.043, 22.102], [4.927, 7.289, 22.392], [2.442, 3.446, 19.627], [3.392, 8.776, 19.782], [9.876, 7.542, 20.261], [10.179, 0.374, 20.328], [8.089, 6.43, 12.653], [3.202, 0.018, 15.583], [7.549, 8.624, 18.4], [5.103, 9.134, 12.175], [0.466, 7.087, 18.559], [9.401, 9.359, 10.908], [10.47, 3.392, 13.234], [4.042, 2.369, 15.155], [3.211, 0.577, 11.542], [5.412, 6.295, 16.151], [10.319, 3.394, 15.685], [1.517, 7.377, 14.056], [9.585, 0.56, 13.242], [2.523, 9.079, 18.013], [8.883, 2.539, 18.75], [0.562, 1.742, 17.85], [5.554, 10.026, 14.394]]}, "structure_after_r2SCAN": {"cell_angstrom": [10.5, 10.5, 29.0], "elements": "Si Si O O Si O O Si O Si Si Si O O O O Si Si O O O O Si O O O O O Si O Si O O O O O Si O Si O Si O O O O O O O O O Si O Si Si Si Si O Si O O O O O Si Si O O O O O O Si O Hf O Hf O O O O O O O O O Hf O Hf Hf O O O O O O Hf Hf O Hf Hf O O O O O O Hf Hf O Hf Hf Hf O O Hf O Hf O O Hf O Hf O O Hf Hf O Hf O O O O O O Hf O O O O Hf O Hf O O Sr O O Sr In Sr Sr Sr O Sr O In O O O O O", "tags": "01100001000110100010110101011010010101101011100000010111000111101101010122212111112121121221121211112112222111212221222222221211222111221122111111111111111111111", "positions_angstrom": [[4.136, 7.156, 6.274], [4.58, 9.454, 15.378], [7.571, 3.146, 11.209], [8.192, 3.64, 8.592], [0.783, 10.255, 5.926], [3.46, 0.611, 8.958], [5.888, 6.121, 8.492], [4.46, 6.302, 11.659], [10.328, 5.417, 7.871], [1.398, 2.364, 6.419], [1.23, 7.497, 5.845], [7.559, 3.628, 14.57], [0.571, 0.672, 15.275], [1.045, 3.868, 5.995], [3.011, 2.941, 10.528], [9.166, 0.664, 8.791], [3.33, 0.616, 7.35], [4.938, 7.411, 8.889], [7.82, 2.098, 14.055], [4.761, 0.127, 6.811], [4.605, 4.88, 10.919], [6.047, 4.113, 14.593], [5.347, 4.935, 7.47], [4.939, 2.425, 12.386], [4.253, 4.158, 8.379], [5.481, 6.648, 12.802], [7.31, 9.97, 7.027], [1.46, 6.465, 9.748], [1.709, 7.482, 10.978], [4.71, 5.647, 6.155], [8.686, 3.753, 10.151], [0.608, 2.029, 7.8], [0.932, 1.259, 5.29], [0.991, 0.559, 9.991], [3.703, 7.352, 7.833], [2.875, 6.775, 11.995], [5.804, 9.42, 7.095], [5.516, 2.506, 9.949], [10.766, 10.318, 13.918], [8.168, 1.87, 6.645], [10.489, 1.56, 9.19], [9.794, 10.191, 6.522], [3.911, 8.066, 14.815], [6.768, 0.722, 11.809], [2.4, 8.894, 10.352], [0.265, 6.257, 5.402], [1.03, 7.616, 7.474], [5.348, 8.243, 6.027], [2.071, 10.156, 6.944], [5.714, 8.797, 8.599], [7.937, 3.423, 7.019], [9.988, 2.672, 10.22], [8.584, 0.428, 7.269], [2.523, -0.008, 10.163], [4.34, 3.641, 9.898], [3.358, 2.148, 11.942], [6.418, 3.913, 6.842], [10.377, 4.962, 6.308], [2.784, 7.264, 5.417], [4.715, 7.426, 10.46], [2.424, 2.596, 13.116], [9.249, 5.055, 10.8], [0.446, 7.79, 11.883], [0.256, 6.779, 8.639], [6.274, 2.183, 11.382], [8.568, 4.673, 13.796], [2.973, 2.084, 6.721], [9.622, 7.683, 9.273], [0.846, 8.879, 5.075], [7.694, 8.982, 12.435], [8.918, 4.305, 6.064], [9.516, 4.299, 18.631], [4.03, 0.425, 23.253], [10.65, 7.423, 21.79], [6.516, 2.174, 21.49], [9.805, 5.363, 15.462], [6.514, 5.673, 21.497], [5.204, 7.383, 19.571], [4.454, 5.338, 17.185], [2.658, 0.827, 19.04], [8.256, 3.68, 16.061], [2.787, 7.003, 19.043], [1.265, 9.171, 21.497], [1.57, 9.483, 13.555], [1.263, 5.674, 21.503], [7.804, 0.064, 13.671], [10.911, 7.349, 16.01], [2.737, 2.174, 22.882], [2.209, 0.428, 16.824], [9.279, 3.922, 23.258], [9.24, 2.179, 21.294], [5.22, 9.304, 16.932], [10.092, 5.27, 17.502], [3.993, 2.18, 21.298], [9.501, 9.294, 14.341], [10.65, 3.923, 21.787], [1.21, 2.212, 19.24], [3.666, 1.869, 17.025], [9.403, 9.465, 19.239], [4.308, 2.09, 18.862], [6.515, 9.172, 21.494], [10.729, 3.999, 19.682], [7.922, 0.506, 19.255], [3.991, 9.171, 21.301], [4.028, 3.923, 23.256], [9.237, 5.672, 21.301], [2.736, 5.672, 22.886], [9.156, 8.596, 16.203], [5.201, 10.639, 19.428], [6.785, 10.484, 17.671], [2.736, 9.172, 22.885], [7.449, 2.583, 19.423], [9.279, 0.426, 23.248], [9.277, 7.423, 23.26], [7.985, 9.172, 22.882], [5.504, 3.699, 19.661], [10.653, 0.424, 21.781], [6.838, 3.922, 23.307], [3.988, 5.672, 21.3], [7.987, 2.174, 22.878], [4.028, 7.422, 23.255], [5.403, 0.424, 21.783], [6.84, 0.425, 23.308], [1.588, 3.922, 23.314], [4.045, 5.414, 19.027], [7.985, 5.672, 22.885], [10.482, 9.493, 17.479], [9.674, 2.078, 16.203], [1.59, 0.424, 23.308], [1.587, 7.425, 23.317], [6.837, 7.424, 23.31], [8.328, 6.884, 15.506], [0.552, 5.838, 13.912], [8.172, 0.233, 16.078], [5.399, 3.923, 21.782], [9.239, 9.169, 21.299], [8.058, 4.473, 19.265], [6.298, 1.973, 17.884], [1.265, 2.175, 21.494], [5.4, 7.421, 21.784], [2.886, 3.587, 19.118], [4.031, 8.876, 19.122], [10.412, 7.726, 19.594], [10.615, 0.518, 19.732], [8.634, 6.672, 12.444], [3.501, 0.146, 15.258], [7.958, 8.772, 17.88], [5.254, 9.197, 12.204], [1.168, 7.565, 17.961], [9.405, 9.474, 10.761], [10.643, 3.489, 12.74], [4.073, 2.869, 14.973], [3.268, 0.547, 11.507], [5.766, 6.36, 15.456], [10.622, 3.442, 15.182], [1.722, 7.528, 14.095], [9.891, 0.651, 12.825], [2.656, 9.123, 17.601], [9.244, 2.67, 18.186], [0.916, 1.948, 17.315], [5.924, 9.885, 14.468]]}, "run_times": ["melt and quench of 2 cells with the learned potential PET-MAD, 64 runs (161 atoms): 3,834 to 8,552 s each on 4 vCPUs (AMD EPYC).", "r²SCAN relaxation, 128 runs (161 atoms): 103 to 1,333 s each on 16 vCPUs (AMD EPYC, Intel Xeon).", "HSE06 single point, 4 runs (161 atoms): 414 to 574 s each on 16 vCPUs (AMD EPYC)."]}